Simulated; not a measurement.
{"formula": "Cs3Y2ScS6", "space_group": "C2/m", "property": "Bader charges", "method": {"name": "r²SCAN+rVV10, with Bader's analysis of the density", "program": "our DFT code", "known_error": "In our tests on over 100 crystals, our DFT code's and VASP's mean charges of an element differed by 0.01 e in the median, and by about 0.3 e at most, in perchlorates, where our DFT code's match a calculation with all the electrons."}, "notes": ["A Bader charge is not an oxidation state: in a salt it's usually smaller, and in an alloy it also counts how the atoms share the space.", "Our own script averages the atoms' charges, and gives any maximum of the density on a bond between two like atoms of a non-metal or metalloid to those atoms.", "The remaining notes are on the crystal's structure and ground state.", "The gap in r²SCAN+rVV10 is typically 20 to 30% too narrow, by our tests."], "values": {"mean_charges_e": {"Cs": 0.78, "Y": 2.04, "Sc": 1.91, "S": -1.39}, "mean_basin_volumes_Å3": {"Cs": 34.1, "Y": 14.6, "Sc": 10.6, "S": 31.5}}, "structure": {"cell": {"a": 6.918, "b": 11.979, "c": 8.319, "beta": 106.1}, "sites": [["Cs", "2a", 0, 0, 0], ["Cs", "4g", 0, 0.3311, 0], ["Y", "4h", 0, 0.1665, 0.5], ["Sc", "2d", 0, 0.5, 0.5], ["S", "4i", 0.2394, 0, 0.681], ["S", "8j", 0.2204, 0.3396, 0.6797]], "relaxed_in": "r²SCAN+rVV10", "starting_structure": "a calculated one from the Alexandria database"}, "ground_state": {"method": "r²SCAN+rVV10", "program": "our DFT code", "energy_above_hull_meV_per_atom": 10, "magnetic_order": "none"}, "run_times": {"this_property": ["Our DFT code, r²SCAN+rVV10 single point with Bader charges (12 atoms, 135 k-points): 8 s on 16 vCPUs (Intel Xeon)."]}}